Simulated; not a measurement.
{"title": "Diffusion of Cd through Ni₂Si, by Ni vacancies", "series": ["Cd in silicides, on a metal's site", "Guests in Ni₂Si, on the Ni site"], "method": "Plane-wave PAW DFT in our DFT code, in a neutral periodic cell of the ideal crystal, of fixed size, at 0 K, with no zero-point energy or spin–orbit coupling. The learned potential PET-OMat-S 1.0 proposed starting structures, and gives none of the values. r²SCAN relaxed them with quicker settings: a 2×2×2 k-mesh, a smearing of 0.2 eV, coarser grids, larger cores for a host's late metals, and plane waves that fade out around 390 eV. r²SCAN's energies are single points at those structures, on a 7×7×6 mesh (interpolated from a coarser one) with that cutoff at 510 eV and a search for lower electronic and magnetic states, and are extrapolated from a smearing of 0.1 eV to none. PBEsol, RPBE and optB86b-vdW gave single points on the coarse mesh, with spin only where r²SCAN has moments and with those structures stretched to each one's own lattice, and take r²SCAN's correction for the mesh.", "search": "The potential found 48 forms and tried 117 paths between them. r²SCAN then made 35 relaxations, screened the saddles that could matter by single points, and made 21 climbing-image elastic bands, from bent starts. No saddle's vibrations were calculated. The search allows one vacancy, within 4.6 Å of the guest, and at most one host atom on a wrong site, so it leaves out clusters of vacancies. This is diffusion through the perfect lattice, while in a real film grain boundaries are often much faster.", "definitions": "The migration barrier is the highest saddle of the lowest path found on which the guest can travel without end, over the defect's lowest form. The pair has to travel as a whole, so the vacancy must also get round the guest, or leave it and come back. A binding energy is positive where the two attract. The activation energies are the highest saddle over the lone guest on its site, with and without the cost of making the vacancy, and hold at low temperature while few guests are paired. But where a vacancy costs less than the binding energy, most guests on these sites are paired in equilibrium, so the one with equilibrium vacancies counts from the pair, and equals the migration barrier. Clusters aren't allowed for. A guest that prefers another sort of site has to pay that difference too. A removed host atom goes to a reservoir at either of two limits. Each is where the host meets that pure element (face-centred cubic Ni; diamond-cubic Si) or, if that comes first, where the other element's vacancies cost nothing. Each method has its own limits, which are named as in r²SCAN. These are outer bounds, which ignore antisites, the host's other compounds and any that the guest would form. A relaxation volume is by how much the defect would swell the crystal at a fixed shape (which the bulk modulus also assumes), and directions are on the conventional cell's three axes.", "known_errors": "Against measurements, the main method's activation energies with equilibrium vacancies, taken at a pure element's chemical potential or midway between the two and not at these records' narrower limits, were 51% off on average (2.25 eV, and at worst 101% too high, for Mo in MoSi₂) for 10 cases in TiC, ZrC, NbC, NiAl, MoSi₂, TiSi₂, CoSi₂ and TiN, and 9 were too high. That misses our mark for the values. The other functionals erred alike. The cell's size and the search's limits explain a part. The rest, which wasn't tested, is probably that real samples are off stoichiometry, and diffuse by clusters of defects or along boundaries. So diffusion in a real film may be many decades faster. The barrier wasn't checked apart from the other terms. In tests, a final mesh 1.6 times as dense moved 9 barriers by 0.01 eV on average (0.4% of their size, and 0.03 eV at most), and 21 vacancies' formation energies by 0.03 eV on average (1.4% of their size, and 0.13 eV at most). Cells of twice the size moved 14 barriers by 0.09 eV on average (3.0% of their size, and 0.39 eV at most), and 12 vacancies' formation energies by 0.07 eV on average (2.3% of their size, and 0.29 eV at most). VASP in our DFT code's place moved 7 barriers by 0.01 eV on average (0.3% of their size, and 0.02 eV at most), and 4 vacancies' formation energies by 0.01 eV on average (0.3% of their size, and 0.02 eV at most). The search can miss a lower path or form. Of 53 routes that a test searched again, twice as hard and with other potentials, 4 ended with a saddle or a resting form over 0.1 eV lower, and 2 with one that much higher, by up to 23% of the barrier. Binding energies are less sure in proportion. The denser mesh moved 7 of them by 0.03 eV on average (9% of their size, and 0.06 eV at most), and the larger cells moved 10 by 0.04 eV (10%, and 0.14 eV at most).", "host": {"name": "Ni₂Si", "structure": "Co₂Si type", "space_group": "Pnma (62)", "r²SCAN lattice constants, Å": [4.93, 3.698, 7.01], "r²SCAN bulk modulus, GPa": 219, "supercell": "96 sites, at least 10.19 Å from their images", "formation energy, eV per atom": {"r²SCAN": -0.53, "PBEsol": -0.62, "RPBE": -0.51, "optB86b-vdW": -0.54}, "r²SCAN mean Bader charges, e": {"Ni": -0.28, "Si": 0.56}, "r²SCAN chemical potentials, in eV from the pure elements'": {"Ni-rich": {"Ni": 0.0, "Si": -1.58}, "Si-rich": {"Ni": -0.79, "Si": 0.0}}}, "values": {"migration barrier, eV": {"r²SCAN": 1.44, "PBEsol": 1.47, "RPBE": 1.25, "optB86b-vdW": 1.33}, "vacancy's formation energy, eV": {"against pure Ni": {"r²SCAN": 1.15, "PBEsol": 1.26, "RPBE": 1.13, "optB86b-vdW": 1.16}, "Ni-rich": {"r²SCAN": 1.15, "PBEsol": 1.26, "RPBE": 1.13, "optB86b-vdW": 1.16}, "Si-rich": {"r²SCAN": 0.36, "PBEsol": 0.32, "RPBE": 0.36, "optB86b-vdW": 0.36}}, "activation energy with equilibrium vacancies, eV": {"Ni-rich": {"r²SCAN": 2.22, "PBEsol": 2.37, "RPBE": 2.06, "optB86b-vdW": 2.16}, "Si-rich": {"r²SCAN": 1.44, "PBEsol": 1.47, "RPBE": 1.29, "optB86b-vdW": 1.36}}, "binding energy of the lowest pair, eV": {"r²SCAN": 0.37, "PBEsol": 0.36, "RPBE": 0.33, "optB86b-vdW": 0.33}, "activation energy at a fixed concentration of vacancies, eV": {"r²SCAN": 1.07, "PBEsol": 1.11, "RPBE": 0.92, "optB86b-vdW": 1.0}, "the path's highest hop that moves the guest": {"in which": "the guest moves 2.24 Å", "its top over the lowest pair, eV": {"r²SCAN": 1.12, "PBEsol": 1.07, "RPBE": 1.01, "optB86b-vdW": 1.07}}, "directions": "That barrier is for travel along [1 0 0] or any equivalent. A vacancy that goes further than 4.6 Å from the guest wasn't tried, and might open more directions at that barrier.", "migration barrier within the (0 0 1) plane or any equivalent (an upper bound), eV": {"r²SCAN": 1.46, "PBEsol": 1.5, "RPBE": 1.26, "optB86b-vdW": 1.36}, "migration barrier in all three dimensions (an upper bound), eV": {"r²SCAN": 1.82, "PBEsol": 1.75, "RPBE": 1.62, "optB86b-vdW": 1.69}, "agreement": "r²SCAN, PBEsol, RPBE and optB86b-vdW put the migration barrier from 1.25 to 1.47 eV, a spread of 15% of r²SCAN's value."}, "rates": {"about": "Each is log₁₀ of a rate in s⁻¹, as ν exp(−E/kT) with that functional's energy. ν is 3.9 THz, the frequency in a sine-shaped well of the limiting hop's r²SCAN height, length and mass. That leaves out the entropy and the number of equivalent hops, which can add two or more decades, and an error of 0.1 eV is 0.75 decades at 400 °C.", "one pair's passages over the highest saddle": {"100 °C": {"r²SCAN": -6.8, "PBEsol": -7.3, "RPBE": -4.3, "optB86b-vdW": -5.4}, "400 °C": {"r²SCAN": 1.8, "PBEsol": 1.6, "RPBE": 3.2, "optB86b-vdW": 2.6}, "800 °C": {"r²SCAN": 5.8, "PBEsol": 5.7, "RPBE": 6.7, "optB86b-vdW": 6.3}}}, "the lowest form, in r²SCAN": {"form": "The guest is on a site of Ni, 0.13 Å from its centre. Empty site: Ni (4.0 Å from the guest).", "guest's nearest atoms' distances, Å": {"Ni": [2.58, 2.6, 2.63, 2.64, 2.64, 2.65, 2.65, 2.77, 3.18], "Si": [2.59, 2.61, 2.64, 2.67, 2.78, 3.31]}, "guest's Bader charge, e": 0.36, "guest's Bader volume, Å³": 13.4, "guest's moment, μB": 0.0, "relaxation volume, Å³": 5.2, "atoms around the guest (x y z from it, Å)": "Ni 1.63 -1.73 -0.99; Si -1.42 2.08 -0.61; Ni -2.51 0.12 0.67; Si 1.08 0.11 -2.38; Ni 0.71 0.10 2.53; Si 1.33 -1.82 1.36; Ni 2.54 0.10 0.71; Ni -1.08 -1.77 1.64; Ni -1.94 0.17 -1.79; Ni 1.53 1.94 -0.97; Si -1.82 -1.82 -0.68; Ni -1.00 1.97 1.67; Si 1.34 2.01 1.37; Ni -0.40 -1.67 -2.68; Si -1.57 0.10 2.91; Ni -0.38 1.93 -2.75; Ni 0.00 -3.44 -0.03"}, "the highest saddle, in r²SCAN": {"on a hop in which": "an atom of Ni moves 2.61 Å", "that atom's nearest atoms' distances, Å": {"Si": [2.12, 2.19, 2.19], "Cd": [2.47], "Ni": [2.49, 2.5, 2.68, 2.68]}, "guest's nearest atoms' distances, Å": {"Ni": [2.47, 2.61, 2.61, 2.61, 2.65, 2.65, 2.77], "Si": [2.6, 2.6, 2.65, 2.65, 2.7, 3.08]}, "guest's Bader charge, e": 0.27, "guest's Bader volume, Å³": 14.0, "guest's moment, μB": 0.0, "relaxation volume, Å³": 11.4, "atoms around the guest (x y z from it, Å)": "Ni 1.78 0.00 1.71; Si -1.48 1.96 -0.85; Si -1.48 -1.96 -0.85; Ni 1.37 1.86 -1.20; Ni 1.37 -1.86 -1.20; Ni -2.57 0.00 0.48; Ni -1.14 1.92 1.43; Si 1.23 -2.05 1.16; Si 1.23 2.05 1.16; Ni -1.14 -1.92 1.43; Si 0.87 0.00 -2.56; Ni -1.93 0.00 -1.99; Si -1.55 0.00 2.66"}, "path": {"about": "Energies here are r²SCAN's with the quicker settings, over form A, which is the lowest with the final ones. These hops can be repeated without end, and each round advances the guest by 2.47 Å along [1 0 0] on average.", "forms": {"A": {"energy, eV": 0.0, "form": "The guest is on a site of Ni, 0.13 Å from its centre. Empty site: Ni (4.0 Å from the guest)."}, "B": {"energy, eV": 0.14, "form": "The guest is on a site of Ni, 0.15 Å from its centre. Empty site: Ni (2.4 Å from the guest)."}, "C": {"energy, eV": 0.35, "form": "The guest is on a site of Ni, 0.17 Å from its centre. Empty site: Ni (2.5 Å from the guest)."}, "D": {"energy, eV": 0.41, "form": "The guest is on a site of Ni, 0.03 Å from its centre. Empty site: Ni (3.7 Å from the guest)."}, "E": {"energy, eV": 0.29, "form": "The guest is on a site of Ni, 0.05 Å from its centre. Empty site: Ni (4.5 Å from the guest)."}, "F": {"energy, eV": 0.32, "form": "The guest is on a site of Ni, 0.02 Å from its centre. Empty site: Ni (4.4 Å from the guest)."}, "G": {"energy, eV": 0.19, "form": "The guest is on a site of Ni, 0.31 Å from its centre. Empty site: Ni (2.3 Å from the guest)."}, "H": {"energy, eV": 0.26, "form": "The guest is on a site of Ni, 0.16 Å from its centre. Empty site: Ni (2.4 Å from the guest)."}}, "hops": [{"from": "B", "to": "C", "in which": "an atom of Ni moves 2.6 Å", "top, eV": 1.29}, {"from": "C", "to": "D", "in which": "an atom of Ni moves 2.58 Å", "top, eV": 1.37}, {"from": "D", "to": "E", "in which": "an atom of Ni moves 2.4 Å", "top, eV": 1.44}, {"from": "E", "to": "F", "in which": "an atom of Ni moves 2.59 Å", "top, eV": 1.38}, {"from": "F", "to": "G", "in which": "an atom of Ni moves 2.5 Å", "top, eV": 1.12}, {"from": "G", "to": "H", "in which": "an atom of Ni moves 2.61 Å", "top, eV": 1.44}, {"from": "H", "to": "B", "in which": "the guest moves 2.24 Å", "top, eV": 1.15}]}, "run_times": ["r²SCAN relaxation of the perfect supercell, in our DFT code (96 atoms): 31 s on 16 vCPUs (AMD EPYC).", "r²SCAN single points at the full cutoff, on the fine mesh with a search for lower electronic states, and on the coarse mesh, in our DFT code, 15 runs (95 to 96 atoms): 29 to 38 s each on one H100.", "single points in PBEsol, RPBE, optB86b-vdW, in our DFT code, 4 runs (95 to 96 atoms): 10 to 53 s each on one H100.", "relaxations of a reference crystal or molecule in each functional, in our DFT code, 8 runs (1 to 12 atoms): 6 to 52 s each on 8 vCPUs (AMD EPYC).", "a search for forms and paths with the learned potential PET-OMat-S 1.0, which only proposes structures (95 atoms): 400 s on 8 vCPUs (Intel Xeon).", "a stretch of the search for the lowest path, which is many r²SCAN relaxations and elastic bands, in our DFT code (95 atoms): 236 s on one H100.", "a search for single sites' forms with the learned potential PET-OMat-S 1.0, which only proposes structures, 2 runs (95 to 96 atoms): 94 to 501 s each on 4 vCPUs (AMD EPYC).", "r²SCAN relaxations of one site, in our DFT code, 2 runs (95 to 96 atoms): 82 to 171 s each on 8 vCPUs (AMD EPYC, AMD EPYC 9755)."]}